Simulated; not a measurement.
{"formula": "Sr3AlN3", "space_group": "P2_1/c", "property": "surface energy and band edges", "of": {"face": "(1 0 -1)", "termination": "2 Sr, with SrAl at 0.19 Å beneath it as cut"}, "method": {"name": "r²SCAN on a slab, with HSE06 for the band edges that are marked so", "program": "dft", "known_error": "In our tests on ten faces, ionisation energies were on average 0.4 eV off in HSE06 and 0.8 in r²SCAN, and up to 1.1 and 1.7 too low (MgO), and seven faces' affinities 0.3 and 0.4 eV off on average, and up to 0.9 and 1.2; the surface energy is untested."}, "notes": ["The band edges are the crystal's own, and leave out the face's states in the gap.", "The cut breaks 15.4 Sr–N (2.62 to 2.85 Å) and 2.6 Al–N (1.98 Å) bonds per nm², besides 1.3 Sr–N (3.52 Å) contacts, for the two new faces together.", "The slab is bare and stoichiometric. A learned potential (PET-OMat) chose its cut and starting positions, from which r²SCAN relaxed it, with its middle held. A reconstruction may have been missed.", "The remaining notes are on the crystal's structure and ground state.", "The gap in r²SCAN is typically 20 to 30% too narrow, by our tests."], "caution": "Some of these results are doubtful; see the notes after them.", "structure": {"cell": {"a": 7.284, "b": 6.427, "c": 10.209, "beta": 94.16}, "sites": [["Sr", "4e", 0.0583, 0.141, 0.1512], ["Sr", "4e", 0.3567, 0.7028, 0.7998], ["Sr", "4e", 0.362, 0.1996, 0.9299], ["Al", "4e", 0.1551, 0.5854, 0.0605], ["N", "4e", 0.1, 0.0426, 0.3908], ["N", "4e", 0.2505, 0.6384, 0.5333], ["N", "4e", 0.3224, 0.0661, 0.6784]], "relaxed_in": "r²SCAN", "starting_structure": "a guess, made by putting other elements into another crystal's structure, and relaxing or resizing it with learned potentials", "slab": {"atoms": 84, "thickness_A": 18.4, "surface_cell": {"a": 6.43, "b": 12.1, "gamma": 90.0}}}, "values": {"surface_energy_J_per_m2": 0.96, "ionisation_energy_eV": 1.85, "electron_affinity_eV": -0.49, "ionisation_energy_hse06_eV": 2.1, "electron_affinity_hse06_eV": -0.74, "gap_at_face_eV": 0.58, "empty_surface_states_below_conduction_bottom_eV": 1.76, "tensile_surface_stress_averaged_over_directions_N_per_m": 0.5, "outer_atoms_move_out_from_slab_middle_A": {"Sr": {"least": -0.22, "greatest": 0.05}}}, "ground_state": {"method": "r²SCAN", "program": "dft", "energy_above_hull_meV_per_atom": 14, "magnetic_order": "none"}, "notes_on_the_results": {"notes": ["The lowest of the face's empty states lies only 1.27 eV under the vacuum level, and so may reach well outside the face.", "The remaining notes are on the crystal's structure and ground state.", "Learned potentials relaxed some other structures of this formula and put them higher, and DFT didn't calculate them, so one may still be lower."]}, "run_times": {"this_property": ["The learned potential PET-OMat, first guess at the structure, which DFT may not use (28 atoms): 15 s on 4 vCPUs (Intel Xeon).", "The learned potential PET-OMat, screening and relaxations of candidate slabs, 4 runs: from 81 s (at most 128 atoms, 1 face) to 9.7 min (at most 128 atoms, 13 faces) on 16 vCPUs, summing to 18 min.", "r²SCAN relaxation in a fixed cell, 8 runs (cell with vacuum): from 27 s (56 atoms, 6 k-points, 6 steps) to 90 s (84 atoms, 12 k-points, 7 steps) on 16 vCPUs (AMD EPYC), summing to 7.4 min.", "r²SCAN single point, 14 runs: from 9 s (28 atoms, 75 k-points) to 60 s (84 atoms, 20 k-points, cell with vacuum) on 16 vCPUs, summing to 7.3 min.", "r²SCAN single point with band energies, 4 runs (84 atoms, cell with vacuum): from 67 s to 2.8 min (both of those: 15 k-points, bands at 14 k-points) on 16 vCPUs (AMD EPYC), summing to 8.1 min.", "r²SCAN single point with band energies, 2 runs (28 atoms, bands at 1 k-point): 11 s (18 k-points) and 16 s (24 k-points) on 4 vCPUs (AMD EPYC).", "HSE06 single point with band energies (28 atoms, 24 k-points, bands at 4 k-points): 31 s on 16 vCPUs (AMD EPYC).", "HSE06 single point, 3 runs (56 atoms, cell with vacuum): from 85 s to 2.4 min (both of those: 6 k-points) on 16 vCPUs (AMD EPYC), summing to 5.7 min.", "Together these used 13 vCPU-hours.", "These runs were for 4 cuts of its faces together."]}}